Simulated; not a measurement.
{"formula": "Cs2RbH3", "space_group": "I4/mmm", "property": "orbital make-up of the electronic states", "method": {"name": "r²SCAN+rVV10, with Löwdin's projections of the states", "program": "our DFT code", "known_error": "In our tests on 61 crystals, our DFT code and VASP agreed within 0.05 eV on a centre and 1 point on a share nine times in ten, but another choice of orbitals often changes a share by 10 to 60% of itself, and typically moves a centre by 0.1 eV, or by 0.3 for an early metal's d and 0.7 for a metal's p."}, "notes": ["Our DFT code projects the states on free atoms' orbitals, made orthogonal by Löwdin's method, and our own script averages over energy, so counts and shares are approximate.", "A shell's centre is the mean energy of the middle 80% of its filled states, over all its element's atoms, and its marks are the means around their 10% and 90% points. Its count includes its share of the bonds, so a formally empty shell has one too.", "Energies are from the valence-band top, and states are counted down to −12 eV, or −17 for Cs 5p and Rb 4p. A shell may have gaps between its marks, so its centre is a mean and needn't be a level. Weight in a distant band can pull a mark far out, and the centre too.", "The shares of the highest filled and the lowest empty state are means over any states that are degenerate with them. Those within 0.3 eV can differ, since a flatter band nearby can outweigh that state.", "The empty d shell of Cs isn't projected on, so the other atoms' shares take in part of that weight.", "These states are calculated without spin–orbit coupling, which would split Cs 5p and Rb 4p.", "The remaining notes are on the crystal's structure and ground state.", "The gap in r²SCAN+rVV10 is typically 20 to 30% too narrow, by our tests."], "caution": "Some of these results are doubtful; see the notes after them.", "structure": {"cell": {"a": 4.375, "c": 18.516}, "sites": [["Cs", "4e", 0, 0, 0.3326], ["Rb", "2a", 0, 0, 0], ["H", "2b", 0, 0, 0.5], ["H", "4e", 0, 0, 0.1604]], "relaxed_in": "r²SCAN+rVV10", "starting_structure": "a calculated one, made by putting other elements into a structure from the Materials Project or the Crystallography Open Database and relaxing it with the learned potential PET-OMat"}, "values": {"filled_shells": {"Cs 5p": {"electrons_per_atom": 6.0, "centre_eV": -8.37, "lower_mark_eV": -8.7, "upper_mark_eV": -8.1}, "Rb 4p": {"electrons_per_atom": 6.0, "centre_eV": -10.87, "lower_mark_eV": -11.0, "upper_mark_eV": -10.8}, "H 1s": {"electrons_per_atom": 1.6, "centre_eV": -0.66, "lower_mark_eV": -1.2, "upper_mark_eV": -0.3}}, "shares_within_0.3_eV_of_the_valence_band_top_percent": {"H 1s": 87, "the rest": 13}, "shares_within_0.3_eV_of_the_conduction_band_bottom_percent": {"H 1s": 3, "the rest": 97}, "shares_of_the_highest_filled_state_percent": {"H 1s": 92, "the rest": 8}, "shares_of_the_lowest_empty_state_percent": {"H 1s": 1, "the rest": 99}}, "ground_state": {"method": "r²SCAN+rVV10", "program": "our DFT code", "energy_above_hull_meV_per_atom": 11, "magnetic_order": "none"}, "notes_on_the_results": {"notes": ["The highest energy at which Cs 5p holds most of the states is −8.03 eV, and the next band begins 6.20 eV above that. The highest energy at which Rb 4p holds most of the states is −10.73 eV, and the next band begins 1.85 eV above that.", "The rest of the states lies in shells that aren't named, such as most elements' outer s, or in no orbital, as between the atoms. At the conduction-band bottom it is so large that the named shells are a poor description. Most metals' empty p shells aren't projected on, so their neighbours' counts and shares take in part of that weight."]}, "run_times": {"this_property": ["Our DFT code, r²SCAN+rVV10 single point with density of states (6 atoms, 6×6×6 k-mesh, 13×13×13 k-mesh for the density of states): 9 s on 16 vCPUs (Intel Xeon)."]}}